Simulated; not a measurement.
{"formula": "Bi3FeO6", "space_group": "Cmc2_1", "property": "Raman spectrum", "method": {"name": "harmonic modes at Γ, from force constants by displacements in r²SCAN+U, and Born charges and Raman tensors by perturbation theory in PBEsol, with Placzek's formula for a powder's areas at 532 nm and 300 K, off resonance", "program": "The DFT code, with our own scripts for the modes, their symmetries and their areas", "known_error": "In our tests on 11 magnets with a gap, ten of them with a U, half of 62 measured Raman lines were met within 1.2%, and nine in ten within 3.8%; none of those crystals had an imaginary mode at Γ."}, "notes": ["Strongest means of largest area. Widths aren't calculated, and a narrow line may stand taller.", "At third order the DFT code takes a magnet only in a GGA without a U, whose gap is usually far too narrow, and the response may then be several times too large. So the lines' areas, the permittivity and any longitudinal frequency are unsettled, and nothing that rests on them counts as a value.", "A mode whose frequency is imaginary or zero has no Raman strength.", "Only a few kinds of bond are examined in naming a mode's motion, so it may also stretch others.", "Scattering by magnons is left out.", "A negative frequency is an imaginary one.", "The vibrations are calculated without spin–orbit coupling, which can shift them with such heavy atoms.", "The remaining notes are on the crystal's structure and ground state.", "In our tests on oxides, the gap in r²SCAN with a U missed measured ones by 0.5 eV on average, and was about as often too wide as too narrow.", "With spin–orbit coupling a gap in r²SCAN+U is usually too narrow, so it needn't be nearer the real one than the gap without.", "r²SCAN+U can choose the wrong magnetic order, or give one to a crystal that really has none."], "caution": "Some of these results are doubtful; see the notes after them.", "structure": {"cell": {"a": 9.514, "b": 11.79, "c": 5.501}, "sites": [["Bi", "4a", 0, 0.1028, 0], ["Bi", "8b", 0.193, 0.3836, -0.0131], ["Fe", "4a", 0, 0.3062, 0.5401], ["O", "4a", 0, 0.2743, 0.2079], ["O", "4a", 0, 0.442, 0.72], ["O", "8b", 0.1526, 0.0342, 0.2521], ["O", "8b", 0.163, 0.2468, 0.701]], "relaxed_in": "r²SCAN+U (U = 2.5 eV on Fe)", "starting_structure": "a calculated one from the Alexandria database"}, "values": {"lines_allowed_by_symmetry": 57, "strongest_line_cm-1": null, "strongest_line_percent_of_area": null, "strongest_line_efficiency_1e-9_per_cm_per_sr": null, "total_efficiency_1e-9_per_cm_per_sr": null, "lines": [{"frequency_cm-1": -91, "symmetry": "B1", "area_percent_of_strongest": null, "kinetic_energy_and_motion": "O 73%, Bi 22%; stretches Bi–O"}, {"frequency_cm-1": -6, "symmetry": "A2", "area_percent_of_strongest": null, "kinetic_energy_and_motion": "Bi 87%"}, {"frequency_cm-1": 58, "symmetry": "A1", "area_percent_of_strongest": null, "kinetic_energy_and_motion": "Bi 84%"}, {"frequency_cm-1": 66, "symmetry": "A2", "area_percent_of_strongest": null, "kinetic_energy_and_motion": "Bi 93%"}, {"frequency_cm-1": 68, "symmetry": "B2", "area_percent_of_strongest": null, "kinetic_energy_and_motion": "Bi 98%"}, {"frequency_cm-1": 70, "symmetry": "B1", "area_percent_of_strongest": null, "kinetic_energy_and_motion": "Bi 83%"}, {"frequency_cm-1": 80, "symmetry": "A1", "area_percent_of_strongest": null, "kinetic_energy_and_motion": "Bi 67%, Fe 22%"}, {"frequency_cm-1": 82, "symmetry": "B1", "area_percent_of_strongest": null, "kinetic_energy_and_motion": "Bi 81%"}, {"frequency_cm-1": 84, "symmetry": "A2", "area_percent_of_strongest": null, "kinetic_energy_and_motion": "Bi 87%"}, {"frequency_cm-1": 85, "symmetry": "A1", "area_percent_of_strongest": null, "kinetic_energy_and_motion": "Bi 67%, Fe 18%"}, {"frequency_cm-1": 89, "symmetry": "B2", "area_percent_of_strongest": null, "kinetic_energy_and_motion": "Bi 90%"}, {"frequency_cm-1": 97, "symmetry": "B1", "area_percent_of_strongest": null, "kinetic_energy_and_motion": "O 66%, Bi 34%"}, {"frequency_cm-1": 101, "symmetry": "B2", "area_percent_of_strongest": null, "kinetic_energy_and_motion": "Bi 60%, O 21%, Fe 19%"}, {"frequency_cm-1": 104, "symmetry": "A2", "area_percent_of_strongest": null, "kinetic_energy_and_motion": "Bi 87%"}, {"frequency_cm-1": 117, "symmetry": "B2", "area_percent_of_strongest": null, "kinetic_energy_and_motion": "O 37%, Fe 33%, Bi 30%"}, {"frequency_cm-1": 120, "symmetry": "A1", "area_percent_of_strongest": null, "kinetic_energy_and_motion": "Bi 67%, O 26%"}, {"frequency_cm-1": 136, "symmetry": "B2", "area_percent_of_strongest": null, "kinetic_energy_and_motion": "Bi 78%, O 16%"}, {"frequency_cm-1": 139, "symmetry": "A2", "area_percent_of_strongest": null, "kinetic_energy_and_motion": "O 75%"}, {"frequency_cm-1": 145, "symmetry": "A1", "area_percent_of_strongest": null, "kinetic_energy_and_motion": "Bi 71%, O 20%"}, {"frequency_cm-1": 149, "symmetry": "B1", "area_percent_of_strongest": null, "kinetic_energy_and_motion": "Bi 59%, O 39%"}, {"frequency_cm-1": 169, "symmetry": "A2", "area_percent_of_strongest": null, "kinetic_energy_and_motion": "O 66%, Fe 22%"}, {"frequency_cm-1": 170, "symmetry": "A1", "area_percent_of_strongest": null, "kinetic_energy_and_motion": "O 68%, Fe 16%, Bi 16%"}, {"frequency_cm-1": 176, "symmetry": "A1", "area_percent_of_strongest": null, "kinetic_energy_and_motion": "O 60%, Fe 22%, Bi 18%"}, {"frequency_cm-1": 184, "symmetry": "B1", "area_percent_of_strongest": null, "kinetic_energy_and_motion": "O 67%, Bi 21%"}, {"frequency_cm-1": 191, "symmetry": "B2", "area_percent_of_strongest": null, "kinetic_energy_and_motion": "O 66%, Bi 30%"}, {"frequency_cm-1": 199, "symmetry": "A2", "area_percent_of_strongest": null, "kinetic_energy_and_motion": "O 76%"}, {"frequency_cm-1": 218, "symmetry": "A2", "area_percent_of_strongest": null, "kinetic_energy_and_motion": "O 96%"}, {"frequency_cm-1": 222, "symmetry": "B2", "area_percent_of_strongest": null, "kinetic_energy_and_motion": "O 57%, Fe 34%"}, {"frequency_cm-1": 229, "symmetry": "A1", "area_percent_of_strongest": null, "kinetic_energy_and_motion": "O 89%"}, {"frequency_cm-1": 235, "symmetry": "B2", "area_percent_of_strongest": null, "kinetic_energy_and_motion": "O 91%; bends FeO₄ groups"}, {"frequency_cm-1": 242, "symmetry": "B1", "area_percent_of_strongest": null, "kinetic_energy_and_motion": "O 89%; turns FeO₄ groups"}, {"frequency_cm-1": 242, "symmetry": "A1", "area_percent_of_strongest": null, "kinetic_energy_and_motion": "O 76%"}, {"frequency_cm-1": 246, "symmetry": "A2", "area_percent_of_strongest": null, "kinetic_energy_and_motion": "O 81%, Fe 15%; stretches Bi–O"}, {"frequency_cm-1": 249, "symmetry": "B2", "area_percent_of_strongest": null, "kinetic_energy_and_motion": "O 79%"}, {"frequency_cm-1": 257, "symmetry": "B1", "area_percent_of_strongest": null, "kinetic_energy_and_motion": "O 60%, Fe 37%; bends FeO₄ groups"}, {"frequency_cm-1": 262, "symmetry": "B2", "area_percent_of_strongest": null, "kinetic_energy_and_motion": "O 75%, Fe 17%"}, {"frequency_cm-1": 270, "symmetry": "A1", "area_percent_of_strongest": null, "kinetic_energy_and_motion": "O 91%; stretches Bi–O"}, {"frequency_cm-1": 299, "symmetry": "A1", "area_percent_of_strongest": null, "kinetic_energy_and_motion": "O 82%; stretches Bi–O"}, {"frequency_cm-1": 313, "symmetry": "A2", "area_percent_of_strongest": null, "kinetic_energy_and_motion": "O 98%; stretches Bi–O"}, {"frequency_cm-1": 320, "symmetry": "B1", "area_percent_of_strongest": null, "kinetic_energy_and_motion": "O 97%; stretches Bi–O"}, {"frequency_cm-1": 354, "symmetry": "A2", "area_percent_of_strongest": null, "kinetic_energy_and_motion": "O 97%; stretches Bi–O"}, {"frequency_cm-1": 370, "symmetry": "A1", "area_percent_of_strongest": null, "kinetic_energy_and_motion": "O 87%; bends FeO₄ groups"}, {"frequency_cm-1": 376, "symmetry": "B2", "area_percent_of_strongest": null, "kinetic_energy_and_motion": "O 90%; stretches Bi–O"}, {"frequency_cm-1": 404, "symmetry": "B1", "area_percent_of_strongest": null, "kinetic_energy_and_motion": "O 97%; bends FeO₄ groups"}, {"frequency_cm-1": 449, "symmetry": "B2", "area_percent_of_strongest": null, "kinetic_energy_and_motion": "O 97%; stretches Bi–O"}, {"frequency_cm-1": 478, "symmetry": "B1", "area_percent_of_strongest": null, "kinetic_energy_and_motion": "O 84%; stretches Fe–O antisymmetrically"}, {"frequency_cm-1": 487, "symmetry": "A1", "area_percent_of_strongest": null, "kinetic_energy_and_motion": "O 79%, Fe 20%; stretches Fe–O antisymmetrically"}, {"frequency_cm-1": 494, "symmetry": "A2", "area_percent_of_strongest": null, "kinetic_energy_and_motion": "O 89%; stretches Bi–O"}, {"frequency_cm-1": 506, "symmetry": "B2", "area_percent_of_strongest": null, "kinetic_energy_and_motion": "O 86%; stretches Fe–O antisymmetrically"}, {"frequency_cm-1": 536, "symmetry": "B1", "area_percent_of_strongest": null, "kinetic_energy_and_motion": "O 93%; stretches Bi–O"}, {"frequency_cm-1": 537, "symmetry": "B2", "area_percent_of_strongest": null, "kinetic_energy_and_motion": "O 80%, Fe 19%; stretches Fe–O antisymmetrically"}, {"frequency_cm-1": 539, "symmetry": "A1", "area_percent_of_strongest": null, "kinetic_energy_and_motion": "O 90%; stretches Bi–O"}, {"frequency_cm-1": 552, "symmetry": "A2", "area_percent_of_strongest": null, "kinetic_energy_and_motion": "O 88%; stretches Bi–O"}, {"frequency_cm-1": 591, "symmetry": "A1", "area_percent_of_strongest": null, "kinetic_energy_and_motion": "O 82%, Fe 18%; stretches Fe–O antisymmetrically"}, {"frequency_cm-1": 595, "symmetry": "B2", "area_percent_of_strongest": null, "kinetic_energy_and_motion": "O 90%; stretches Bi–O"}, {"frequency_cm-1": 605, "symmetry": "A1", "area_percent_of_strongest": null, "kinetic_energy_and_motion": "O 98%; stretches Fe–O symmetrically"}, {"frequency_cm-1": 618, "symmetry": "B2", "area_percent_of_strongest": null, "kinetic_energy_and_motion": "O 96%; stretches Fe–O symmetrically"}], "optical_modes_by_where_symmetry_allows_them": {"Raman": "13A2", "Raman and infrared": "16A1 + 12B1 + 16B2"}, "mean_electronic_permittivity_in_PBEsol": null}, "ground_state": {"method": "r²SCAN+U", "program": "dft", "energy_above_hull_meV_per_atom": 70, "magnetic_order": "antiferromagnetic"}, "notes_on_the_results": {"notes": ["By the unsettled areas, the line of largest area above 50 cm⁻¹, at 80 cm⁻¹ and of symmetry A1, has an efficiency of 2122 × 10⁻⁹ per cm and steradian, and 19% of the area of all the transverse lines above 50 cm⁻¹. Together, they have 10990 × 10⁻⁹ per cm and steradian.", "In the vibration at 80 cm⁻¹, with the largest move of an atom taken as 0.1 Å, the first-order changes of length include −0.03 to +0.05 Å for Bi–O (2.17 to 2.56 Å long, and changing most at 2.32).", "For the three strongest lines by the unsettled areas, the sites with at least 15% of the kinetic energy are: Bi2 (40%), Bi1 (27%) and Fe (22%) in the A1 line at 80 cm⁻¹; Bi1 (57%) and Bi2 (27%) in the A1 line at 58 cm⁻¹; Bi2 (66%) in the A1 line at 120 cm⁻¹. An element's sites are numbered in the structure's order.", "With a least direct gap of only 1.09 eV in PBEsol, the Raman strengths are rough, and in our test a gap of 1.2 eV gave ZnO the wrong strongest line. They grow fast as a gap narrows, so any error in the gap shows in them, and a laser of 2.33 eV that is near the real gap, or above it, gives other strengths, by resonance.", "An imaginary frequency means that in r²SCAN+U the crystal would distort along that vibration. Moving the atoms along the vibration at 91i cm⁻¹ would lower the space group to Cc.", "Polar modes are given at their transverse frequencies, with only the Raman area that is scattered within about 15 cm⁻¹ of those. Their longitudinal and oblique waves scatter at other frequencies, up to 650 cm⁻¹, and are left out of the lines, the total and the shares.", "Its harmonic spectrum, by frozen waves, has a mode of 91i cm⁻¹ at Γ, so the crystal may distort at 0 K, and all of this is for the undistorted structure."]}, "run_times": {"this_property": ["r²SCAN+U finite-difference Γ-point phonons with their ground state (20 atoms, 54 k-points, spin-polarised): 31 min on 16 vCPUs (Intel Xeon).", "PBEsol single point, 2 runs (20 atoms, spin-polarised): 23 s (32 k-points) and 33 s (54 k-points) on 4 vCPUs (Intel Xeon).", "PBEsol single point (20 atoms, 120 k-points, spin-polarised): 18 s on 16 vCPUs (AMD EPYC).", "PBEsol DFPT Raman tensors and χ⁽²⁾ with their ground state (20 atoms, 36 k-points, 6×6×6 k-mesh for the field's response in a reduced basis, spin-polarised): 68 min on 16 vCPUs (AMD EPYC).", "PBEsol DFPT permittivity and Born charges with their ground state (20 atoms, 54 k-points, further k-points of its own for the field's response, spin-polarised): 74 s on 16 vCPUs (AMD EPYC).", "PBEsol single point with band energies, 2 runs (20 atoms, 120 k-points, spin-polarised): 23 s (bands at 19 k-points) and 40 s (bands at 129 k-points) on 16 vCPUs (AMD EPYC).", "Together these used 27 vCPU-hours."]}}